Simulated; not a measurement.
{"formula": "RbKSeS", "space_group": "P3m1", "property": "orbital make-up of the electronic states", "method": {"name": "r²SCAN+rVV10, with Löwdin's projections of the states", "program": "our DFT code", "known_error": "In our tests on 61 crystals, our DFT code and VASP agreed within 0.05 eV on a centre and 1 point on a share nine times in ten, but another choice of orbitals often changes a share by 10 to 60% of itself, and typically moves a centre by 0.1 eV, or by 0.3 for an early metal's d and 0.7 for a metal's p."}, "notes": ["Our DFT code projects the states on free atoms' orbitals, made orthogonal by Löwdin's method, and our own script averages over energy, so counts and shares are approximate.", "A shell's centre is the mean energy of the middle 80% of its filled states, over all its element's atoms, and its marks are the means around their 10% and 90% points. Its count includes its share of the bonds, so a formally empty shell has one too.", "Energies are from the valence-band top, and states are counted down to −17 eV. A shell may have gaps between its marks, so its centre is a mean and needn't be a level. Weight in a distant band can pull a mark far out, and the centre too.", "The shares of the highest filled and the lowest empty state are means over any states that are degenerate with them. Those within 0.3 eV can differ, since a flatter band nearby can outweigh that state.", "The rest of the states lies in shells that aren't named, such as most elements' outer s, or in no orbital, as between the atoms. At the lowest empty state it is so large that the named shells are a poor description. Most metals' empty p shells aren't projected on, so their neighbours' counts and shares take in part of that weight.", "These states are calculated without spin–orbit coupling, which would split Rb 4p and Se 4p.", "The remaining notes are on the crystal's structure and ground state.", "The gap in r²SCAN+rVV10 is typically 20 to 30% too narrow, by our tests."], "values": {"filled_shells": {"Rb 4p": {"electrons_per_atom": 6.0, "centre_eV": -10.95, "lower_mark_eV": -11.2, "upper_mark_eV": -10.6}, "K 3p": {"electrons_per_atom": 6.0, "centre_eV": -13.42, "lower_mark_eV": -13.8, "upper_mark_eV": -13.0}, "Se 4p": {"electrons_per_atom": 4.8, "centre_eV": -1.73, "lower_mark_eV": -4.5, "upper_mark_eV": -0.2}, "S 3p": {"electrons_per_atom": 4.9, "centre_eV": -1.95, "lower_mark_eV": -4.3, "upper_mark_eV": -0.2}}, "shares_within_0.3_eV_of_the_valence_band_top_percent": {"Se 4p": 52, "S 3p": 44, "the rest": 4}, "shares_within_0.3_eV_of_the_conduction_band_bottom_percent": {"Se 4p": 35, "S 3p": 29, "the rest": 36}, "shares_of_the_highest_filled_state_percent": {"Se 4p": 55, "S 3p": 43, "the rest": 2}, "shares_of_the_lowest_empty_state_percent": {"Se 4p": 31, "S 3p": 26, "the rest": 43}}, "structure": {"cell": {"a": 5.155, "c": 5.89}, "sites": [["Rb", "1a", 0, 0, 0], ["K", "1b", "1/3", "2/3", 0.471], ["Se", "1c", "2/3", "1/3", 0.6812], ["S", "1c", "2/3", "1/3", 0.2928]], "relaxed_in": "r²SCAN+rVV10", "starting_structure": "a calculated one from the Alexandria database"}, "ground_state": {"method": "r²SCAN+rVV10", "program": "our DFT code", "energy_above_hull_meV_per_atom": 19, "magnetic_order": "none"}, "notes_on_the_results": {"notes": ["The highest energy at which Rb 4p holds most of the states is −10.88 eV, and the next band begins 0.25 eV above that. The highest energy at which K 3p holds most of the states is −12.83 eV, and the next band begins 1.40 eV above that."]}, "run_times": {"this_property": ["Our DFT code, r²SCAN+rVV10 single point with density of states (4 atoms, 180 k-points, 1,690-point k-mesh for the density of states): 11 s on 16 vCPUs (Intel Xeon)."]}}